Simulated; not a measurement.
{"formula": "NbRhPdPt", "space_group": "I-4m2", "property": "Bader charges", "method": {"name": "r²SCAN, with Bader's analysis of the density", "program": "our DFT code", "known_error": "In our tests on over 100 crystals, our DFT code's and VASP's mean charges of an element differed by 0.01 e in the median, and by about 0.3 e at most, in perchlorates, where our DFT code's match a calculation with all the electrons."}, "notes": ["A Bader charge is not an oxidation state: in a salt it's usually smaller, and in an alloy it also counts how the atoms share the space.", "Our own script averages the atoms' charges, and gives any maximum of the density on a bond between two like atoms of a non-metal or metalloid to those atoms.", "Electrons between the atoms, as in an electride, count as an atom's unless the density has a maximum there.", "The values leave out spin–orbit coupling."], "structure": {"cell": {"a": 3.945, "c": 7.788}, "sites": [["Nb", "2a", 0, 0, 0], ["Rh", "2c", 0, 0.5, 0.25], ["Pd", "2b", 0, 0, 0.5], ["Pt", "2d", 0, 0.5, 0.75]], "relaxed_in": "r²SCAN", "starting_structure": "a calculated one from the Alexandria database"}, "values": {"mean_charges_e": {"Nb": 1.58, "Rh": -0.39, "Pd": -0.36, "Pt": -0.82}, "mean_basin_volumes_Å3": {"Nb": 12.2, "Rh": 15.5, "Pd": 15.1, "Pt": 17.9}}, "ground_state": {"method": "r²SCAN", "program": "our DFT code", "energy_above_hull_meV_per_atom": 32, "magnetic_order": "none"}, "run_times": {"this_property": ["Our DFT code, r²SCAN single point with Bader charges (4 atoms, 3,456 k-points): 29 s on 4 vCPUs (AMD EPYC)."]}}